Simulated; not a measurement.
{"material": "amorphous In₈₅Mg₁₅ oxide", "nominal_atomic_percent": {"In": 35.05, "Mg": 6.19, "O": 58.76}, "how_its_cells_were_made": "The learned potential PET-MAD-S 1.6 cooled 6 melts of about 97 atoms (starting temperature 2900 to 3300 K) at 72 to 580 K/ps, with its pressure corrected to DFT's, to 45% of their starting temperature, and then to 300 K in a few ps. VASP, in r²SCAN+rVV10 without spin, then relaxed each glass's atoms and volume at 0 K. Springs kept the hot anions from pairing. So fast a quench leaves more disorder than a real glass has, and the composition may really crystallise or unmix.", "cell": "Number 6 of 6. One cell's values scatter about the glass's.", "atoms_in_the_cell": {"In": 34, "Mg": 6, "O": 57}, "structure": {"method": "A learned potential's quench, last relaxed in r²SCAN+rVV10 by our DFT code.", "cubic_cell_side_angstrom": 10.9, "positions_angstrom": {"In": [[6.34, 4.53, 2.13], [5.49, 3.33, 7.75], [3.81, 6.35, 7.39], [10.01, 10.84, 6.41], [1.55, 0.04, 4.26], [7.42, 10.72, 0.56], [9.96, 2.84, 5.01], [1.57, 8.72, 6.73], [2.26, 7.43, 10.18], [1.91, 0.01, 9.34], [1.9, 2.06, 1.47], [8.93, 5.07, 7.41], [6.76, 5.62, 4.99], [5.9, 5.89, 9.81], [9.26, 2.24, 1.74], [9.7, 7.8, 5.21], [10.15, 5.54, 10.42], [7.63, 3.33, 10.12], [1.64, 2.75, 7.06], [10.12, 1.82, 9.36], [4.72, 0.37, 2.62], [3.81, 3.96, 5.1], [5.3, 7.98, 1.45], [6.97, 2.28, 4.64], [7.99, 10.16, 3.83], [4.56, 0.44, 6.29], [9.6, 5.19, 2.66], [10.55, 10.22, 1.01], [7.97, 8.18, 9.55], [1.14, 5.66, 5.52], [4.56, 1.55, 10.16], [2.8, 5.51, 2.12], [4.12, 8.4, 4.54], [4.89, 9.21, 8.87]], "Mg": [[2.66, 4.35, 9.85], [0.31, 7.79, 2.54], [8.3, 7.77, 1.73], [7.08, 0.48, 7.98], [2.6, 9.45, 1.22], [6.87, 8.29, 6.53]], "O": [[10.53, 3.32, 3.06], [9.3, 8.54, 3.26], [8.53, 1.54, 10.72], [2.59, 3.87, 0.87], [1.2, 5.68, 9.86], [3.8, 3.08, 8.96], [2.87, 1.3, 3.15], [8.13, 3.94, 5.55], [9.08, 6.59, 8.98], [8.41, 9.42, 5.87], [3.11, 10.03, 5.44], [5.98, 0.34, 4.24], [5.16, 5.04, 6.44], [6.18, 1.82, 6.53], [9.54, 3.82, 9.07], [1.23, 9.34, 10.61], [3.86, 5.92, 9.49], [2.93, 0.61, 0.33], [8.97, 9.17, 0.21], [5.95, 4.17, 0.16], [10.84, 6.37, 3.94], [10.02, 6.73, 1.27], [2.99, 8.17, 8.22], [5.88, 7.58, 4.99], [0.29, 9.52, 5.18], [6.84, 9.97, 9.55], [7.0, 4.63, 8.5], [5.84, 9.92, 7.05], [3.87, 0.16, 8.56], [8.17, 6.64, 6.19], [6.91, 7.15, 0.26], [8.92, 0.21, 2.14], [0.61, 1.46, 5.6], [8.8, 1.09, 4.85], [2.83, 7.19, 5.61], [9.0, 0.87, 7.92], [7.5, 2.83, 2.69], [0.68, 10.26, 7.81], [2.52, 4.69, 6.84], [6.35, 1.91, 9.15], [3.99, 9.28, 2.66], [0.18, 7.14, 6.68], [1.23, 2.04, 8.95], [4.79, 6.12, 2.21], [7.66, 5.94, 3.02], [10.8, 4.1, 6.44], [2.04, 7.32, 1.51], [5.68, 0.95, 0.94], [3.41, 2.17, 6.07], [5.57, 3.93, 4.04], [4.05, 8.65, 10.8], [2.31, 4.7, 3.94], [6.09, 7.49, 8.33], [6.82, 9.27, 2.11], [0.13, 1.39, 0.63], [9.02, 4.21, 0.79], [1.06, 9.81, 2.48]]}}, "density": {"method": "The volume that VASP's r²SCAN+rVV10 gave after the learned potential's quench.", "known_error": "It was 4% from the measured density (root mean square) in 45 oxide glasses and dense films.", "g_per_cm3": 6.36}, "thermal_conductivity": {"method": "Calculated by the harmonic theory of Allen and Feldman, in r²SCAN+rVV10 without spin, by our plane-wave PAW DFT code. That relaxed the cell's atoms again at its volume, to 0.003 eV/Å, and found its force constants by perturbation theory, at 500 eV and Γ. They were interpolated to 4×4×4 wavevectors, with the long-ranged forces of the Born charges. A mode's diffusivity sums its couplings to the others by the heat flux, and we gave that sum's delta function a Gaussian's standard deviation of 1.1 meV, which is four spacings of the lower half of the modes. The modes have Bose–Einstein statistics, and the structure is frozen at every temperature. Anharmonicity, the long free paths of sound waves, any electrons' heat and a film's interfaces are left out.", "known_error": "It usually reads low, and it failed its check on films. For about 55 bulk oxide glasses at room temperature, it gave a median 0.8 of the measured value, and 0.65 to 1.1 for eight in ten. About a quarter of those were measured as diffusivities, which we multiplied by our own heat capacities. For 19 oxide and nitride films the median was 0.8 too, but that range was 0.5 to 1.6, and it predicted the changes between one laboratory's films no better than assuming none. In–Zn and In–Ga–Zn oxides read 0.45 to 0.75, and no oxide of Hf or Zr could be checked. Other temperatures are nearly unchecked, and the cold values can be much lower still, as Si₃N₄'s was at 100 K.", "at_300_k_w_per_m_k": 0.749, "along_x_y_and_z_at_300_k_w_per_m_k": [0.772, 0.764, 0.712], "by_temperature_w_per_m_k": {"100 K": 0.414, "150 K": 0.545, "200 K": 0.639, "250 K": 0.704, "300 K": 0.749, "400 K": 0.803, "500 K": 0.832, "600 K": 0.849}}, "dielectric_response": {"method": "Perturbation theory in r²SCAN+rVV10 by our DFT code, on a shifted 2×2×2 mesh, with the ions' part from the harmonic modes at Γ. One soft mode can dominate that part in a cell.", "known_error": "These weren't themselves checked against measurements. In 356 oxide cells both constants were a median 2% above those of a method in VASP, whose static constant erred by about 25% against measured oxides. That one was 1.6 to 1.8 times too high for five of nine films with much La or Zr, and only 0.4 to 0.6 of the four highest measured constants, those of Nb₂O₅, SrTa₂O₆, LaLuO₃ and a bismuth borate.", "electronic_dielectric_constant": 4.28, "static_dielectric_constant": 13.9, "mean_born_charges_e": {"In": 3.17, "Mg": 2.1, "O": -2.11}}, "notes_on_the_results": {"remarks": ["2 of the 6 melts showed Bragg peaks at first, and ended amorphous only when cooled again, faster."]}, "run_times": ["r²SCAN+rVV10 relaxation, perturbation theory with a field and Allen–Feldman sums in our DFT code (97 atoms): 600 s on 16 vCPUs (AMD EPYC)."]}